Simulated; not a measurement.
{"formula": "Ni2PtGa", "space_group": "P4/mmm", "property": "Bader charges", "method": {"name": "r²SCAN, with Bader's analysis of the density", "program": "our DFT code", "known_error": "In our tests on over 100 crystals, our DFT code's and VASP's mean charges of an element differed by 0.01 e in the median, and by about 0.3 e at most, in perchlorates, where our DFT code's match a calculation with all the electrons."}, "notes": ["A Bader charge is not an oxidation state: in a salt it's usually smaller, and in an alloy it also counts how the atoms share the space.", "Our own script averages the atoms' charges, and gives any maximum of the density on a bond between two like atoms of a non-metal or metalloid to those atoms.", "Electrons between the atoms, as in an electride, count as an atom's unless the density has a maximum there.", "The values leave out spin–orbit coupling.", "The remaining notes are on the crystal's structure and ground state.", "r²SCAN can give a metal moments that are too large, or that the real one lacks, and can choose the wrong order."], "structure": {"cell": {"a": 3.662, "c": 3.727}, "sites": [["Ni", "2e", 0, 0.5, 0.5], ["Pt", "1a", 0, 0, 0], ["Ga", "1c", 0.5, 0.5, 0]], "relaxed_in": "r²SCAN", "starting_structure": "a calculated one from the Materials Project"}, "values": {"mean_charges_e": {"Ni": 0.09, "Pt": -0.89, "Ga": 0.71}, "mean_basin_volumes_Å3": {"Ni": 10.9, "Pt": 17.6, "Ga": 10.6}}, "ground_state": {"method": "r²SCAN", "program": "our DFT code", "energy_above_hull_meV_per_atom": 0, "magnetic_order": "ferromagnetic"}, "run_times": {"this_property": ["Our DFT code, r²SCAN single point with Bader charges (4 atoms, 4,056 k-points, spin-polarised): 70 s on 4 vCPUs (AMD EPYC)."]}}